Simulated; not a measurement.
{"material": "amorphous In₁₉Te₈₁", "nominal_atomic_percent": {"In": 19.0, "Te": 81.0}, "how_its_cells_were_made": "A learned potential (a NEP) cooled 6 melts of about 100 atoms (starting temperature 1200 K) at 0.7 K/ps, under 0.3 GPa, and another, PET-MAD, annealed them. VASP, in r²SCAN+rVV10 without spin, then relaxed each glass's atoms and volume at 0 K. The melts were cooled under a load, which was chosen to bring six trial glasses near their measured densities. So fast a quench leaves more disorder than a real glass has, and the composition may really crystallise or unmix.", "cell": "Number 3 of 6. One cell's values scatter about the glass's.", "atoms_in_the_cell": {"In": 20, "Te": 83}, "structure": {"method": "A learned potential's quench, last relaxed in r²SCAN+rVV10 by our DFT code.", "cubic_cell_side_angstrom": 15.476, "positions_angstrom": {"In": [[4.87, 14.5, 4.51], [6.35, 5.67, 4.12], [12.46, 1.32, 13.45], [3.93, 1.82, 12.32], [4.78, 8.81, 11.47], [4.12, 9.4, 7.2], [10.65, 5.03, 13.03], [11.65, 13.94, 1.37], [11.42, 0.15, 8.38], [1.31, 6.46, 13.13], [15.43, 10.58, 7.42], [13.95, 10.88, 4.1], [10.44, 9.1, 12.7], [13.32, 3.24, 9.37], [13.46, 9.71, 0.02], [1.92, 5.11, 5.68], [1.16, 14.68, 4.72], [11.33, 13.31, 12.39], [2.11, 2.96, 9.39], [6.41, 13.58, 0.05]], "Te": [[14.09, 0.57, 8.97], [14.88, 6.01, 6.79], [1.08, 8.39, 9.07], [12.07, 11.16, 2.02], [8.88, 12.85, 8.81], [12.19, 3.92, 6.84], [1.03, 3.36, 15.32], [6.43, 0.44, 12.25], [1.96, 13.34, 13.88], [5.76, 12.47, 2.65], [8.27, 6.43, 12.36], [13.47, 7.13, 4.53], [0.52, 3.82, 12.59], [3.4, 6.7, 7.78], [14.01, 14.81, 12.18], [10.46, 15.06, 14.54], [9.68, 11.13, 4.53], [0.24, 3.34, 3.53], [5.76, 2.72, 8.15], [12.92, 7.39, 9.89], [10.05, 2.09, 6.87], [0.82, 9.17, 12.66], [12.66, 0.71, 4.41], [7.19, 4.61, 1.35], [15.15, 12.23, 9.72], [3.47, 11.14, 1.68], [3.63, 8.24, 2.92], [12.74, 10.83, 13.01], [4.46, 4.23, 10.64], [9.57, 8.36, 3.99], [0.78, 9.33, 15.45], [0.05, 4.91, 9.65], [12.46, 11.8, 9.61], [9.75, 14.94, 10.57], [3.54, 5.37, 3.34], [14.62, 13.69, 14.67], [6.05, 5.71, 7.01], [13.42, 4.68, 2.96], [9.4, 14.19, 3.15], [12.73, 6.92, 12.72], [10.4, 3.86, 0.06], [10.49, 8.69, 9.68], [5.99, 11.96, 9.47], [2.3, 10.84, 5.59], [3.07, 10.32, 9.71], [9.53, 1.45, 2.76], [7.03, 9.35, 9.69], [0.19, 8.74, 3.41], [7.1, 14.97, 6.15], [6.81, 1.81, 2.61], [6.65, 0.9, 15.26], [3.13, 13.39, 6.62], [7.46, 7.17, 15.44], [6.84, 8.78, 6.51], [7.52, 3.04, 12.35], [8.74, 11.56, 12.53], [14.02, 15.3, 2.08], [14.52, 13.05, 5.74], [2.24, 0.45, 10.58], [10.56, 6.51, 6.05], [6.44, 8.51, 3.49], [3.76, 2.29, 15.16], [5.39, 15.31, 8.3], [4.17, 6.29, 12.67], [12.94, 9.59, 6.44], [12.26, 7.13, 0.38], [8.96, 6.32, 9.59], [11.43, 13.0, 7.26], [4.86, 12.69, 13.31], [13.09, 3.17, 15.41], [5.17, 10.02, 13.96], [2.59, 2.56, 6.66], [9.21, 5.13, 3.97], [7.44, 11.58, 6.21], [8.7, 11.84, 15.27], [8.2, 2.9, 9.6], [9.84, 8.63, 0.2], [3.13, 0.93, 3.43], [11.29, 2.86, 11.28], [2.57, 14.98, 0.71], [0.91, 6.31, 0.42], [1.26, 12.89, 2.24], [14.98, 1.6, 5.71]]}}, "density": {"method": "The volume that VASP's r²SCAN+rVV10 gave after the learned potential's quench.", "known_error": "It was about 4% under the measured density in 32 chalcogenide glasses and films.", "g_per_cm3": 5.77}, "thermal_conductivity": {"method": "Calculated by the harmonic theory of Allen and Feldman, in r²SCAN+rVV10 without spin, by our plane-wave PAW DFT code. That relaxed the cell's atoms again at its volume, to 0.003 eV/Å, and found its force constants by perturbation theory, at 300 eV and Γ. They were interpolated to 4×4×4 wavevectors. The long-ranged forces of the Born charges are left out in this cell, and the levels there are smeared by 0.05 eV. A mode's diffusivity sums its couplings to the others by the heat flux, and we gave that sum's delta function a Gaussian's standard deviation of 0.27 meV, which is four spacings of the lower half of the modes. The modes have Bose–Einstein statistics, and the structure is frozen at every temperature. Anharmonicity, the long free paths of sound waves, any electrons' heat and a film's interfaces are left out.", "known_error": "It usually reads low, and it failed its check on changes. For about 35 chalcogenide glasses and films at room temperature, it gave a median of about 0.75 of the measured value, and 0.6 to 1.15 for eight in ten. Most bulk selenides read about 0.7, as did Ge₂Sb₂Te₅, the best-measured film, while one laboratory's films and two Te-rich glasses mostly read high. It followed the changes among bulk Ge–Ga–Se glasses, but among like tellurides it did worse than assuming none. Other temperatures are unchecked, and many such glasses soften or crystallise below 600 K.", "at_300_k_w_per_m_k": 0.131, "along_x_y_and_z_at_300_k_w_per_m_k": [0.123, 0.146, 0.124], "by_temperature_w_per_m_k": {"100 K": 0.124, "150 K": 0.128, "200 K": 0.13, "250 K": 0.131, "300 K": 0.131, "400 K": 0.132, "500 K": 0.132, "600 K": 0.132}, "notes_on_the_results": {"cautions": ["Its response to a field was very uneven, or off by over 10% by the program's estimate, so it was run again without the field."]}}, "run_times": ["r²SCAN+rVV10 relaxation, perturbation theory with a field and Allen–Feldman sums in our DFT code (103 atoms): 4,243 s on 16 vCPUs (AMD EPYC).", "r²SCAN+rVV10 relaxation, perturbation theory and Allen–Feldman sums in our DFT code (103 atoms): 4,155 s on 16 vCPUs (AMD EPYC)."]}